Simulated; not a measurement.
{"formula": "Ca2YSe3", "space_group": "P-3m1", "property": "optical response and colour of a metal", "method": {"name": "r²SCAN+rVV10", "program": "dft", "known_error": "In our tests on 21 metals, its reflectance near 633 nm missed the measured one by 4 percentage points in the median, but by 19 to 28 in copper, TiN and AuAl₂, and in an earlier test by 38 in VN."}, "notes": ["The spectrum is that of independent particles, without local fields or spin–orbit coupling. The free electrons' damping isn't calculated, but taken as 0.1 eV. The transitions between bands are smeared by 0.1 eV, and their lifetimes, which would smooth peaks and dips, are left out.", "A reflectance is a flat surface's at normal incidence, and the colour is that of its mirror reflection in daylight. They and ε are means over polarisations. The film is free-standing and has that mean ε, and the sunlight is AM1.5G. The sphere is far smaller than the wavelength, and a value for a range is a mean over photon energy. The dip is the lowest clear local minimum from 390 to 750 nm, and its place is only rough.", "The lowest plasmon is taken as the first energy at which ε₁ rises through zero with an ε₂ under 2, or under 5 if that zero is sharp. The strongest peak of energy loss can lie far higher."], "structure": {"cell": {"a": 4.108, "c": 10.186}, "sites": [["Ca", "2d", "1/3", "2/3", 0.3328], ["Y", "1a", 0, 0, 0], ["Se", "1b", 0, 0, 0.5], ["Se", "2d", "1/3", "2/3", 0.8367]], "relaxed_in": "r²SCAN+rVV10", "starting_structure": "a calculated one from the Open Quantum Materials Database"}, "values": {"unscreened_plasma_energy_of_free_electrons_eV": 3.29, "least_unscreened_plasma_energy_over_polarisations_eV": 1.59, "polarisation_of_plasmon_and_onset": "across c", "lowest_plasmon_eV": 1.73, "interband_onset_eV": 0.92, "width_of_clear_window_above_plasmon_eV": 1.58, "reflectance_percent": {"450 nm": 13, "550 nm": 6, "633 nm": 7, "650 nm": 9}, "permittivity_at_633_nm": {"ε1": 0.98, "ε2": 0.93}, "dip_in_reflectance": {"wavelength_nm": 590, "reflectance_percent": 4}, "interband_ε2": {"0.5 eV": 0.01, "0.75 eV": 0.03, "1 eV": 13, "1.25 eV": 7.7, "1.5 eV": 2.9, "2 eV": 0.7, "3 eV": 0.53, "5 eV": 6.3}, "colour_CIELAB": {"L*": 31, "a*": 5, "b*": -20, "C*": 20}, "sunlight_absorbed_by_an_opaque_piece_percent": 63, "daylight_through_a_10_nm_film_percent": 93, "width_of_hyperbolic_range_eV": 0.55, "absorption_of_a_small_sphere_in_water_um2_per_um3": {"400 to 700 nm": 5.1, "700 to 1350 nm": 27}, "mean_interband_ε2_from_800_to_2500_nm": 5.2}, "ground_state": {"method": "r²SCAN+rVV10", "program": "dft", "energy_above_hull_meV_per_atom": 10, "magnetic_order": "none"}, "notes_on_the_results": {"notes": ["The free electrons' plasma energy is 3.29 eV (3.9 across c and 1.6 along c). The plasmon is given for light polarised across c, where the crystal conducts best. With the transitions between bands, the lowest plasmon lies at 1.73 eV, where that polarisation's ε₁ rises through zero and ε₂, with the free electrons' part, is 0.79. By axis, the lowest plasmons are: 1.73 eV across c and 1.95 eV (a zero at 0.40 eV is too damped) along c.", "Up to 8 eV, the mean ε₂ of the transitions between bands has local peaks of 18 at 1.1 eV and 8.2 at 6.7 eV. For light polarised across c, the ε₂ of the transitions between bands first reaches 1 at 0.92 eV. It stays under 1 from the plasmon up to 3.31 eV, which is a clear window of 1.58 eV.", "At 633 nm, by axis, ε is 1.4 + 0.52i across c and 0.11 + 1.8i along c. Depending on the polarisation, it reflects 2% across c and 18% along c, a contrast of 16 points.", "Between 0.5 and 5 eV, a small sphere of it in water absorbs with its most prominent peak at 1.41 eV, where its cross-section for each volume is 60 μm² per μm³ and ε is −3.1 + 1.7i for the polarisation that absorbs most. The sphere's plasmon needs ε₁ near −3.5 and a small ε₂.", "From 0.45 eV to 1.00 eV the crystal is hyperbolic: ε₁ is negative for one polarisation and positive for another, and in both larger in size than ε₂. The loss matters least at 0.75 eV, where ε is −19 + 3.5i across c and 16 + 0.61i along c. Its lower end is set by the positive ε₁, and just beyond it ε is 2.7 + 2.8i along c. Its upper end is set by the positive ε₁, and just beyond it ε is 32 + 33i along c."]}, "run_times": {"this_property": ["r²SCAN+rVV10 single point with independent-particle optics (6 atoms, 540 k-points, 57 empty bands, k·p interpolation between the k-points): 12 min on 4 vCPUs (AMD EPYC)."]}}